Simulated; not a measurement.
{"formula": "TlAlGeS3", "space_group": "P2_1/m", "property": "point defect", "of": {"defect": "F on S's site", "site": ["S", "2e", 0.5937, 0.25, 0.9055]}, "method": {"name": "HSE06 supercell at one k-point, with the atoms held where r²SCAN left them after a search in PBEsol, and corrected for its size", "program": "VASP 6.6.1, with our DFT code for the band gap and the permittivities, our DFT code for the step to the valence-band top, and pydefect 0.10.1 for the correction", "known_error": "Twenty donors' levels were 0.13 eV from measured ones on average, but the eight deeper than 0.1 eV were 0.3 off and the worst 1.2. Any check of this hybrid's levels against measurement, here or in the notes, used r²SCAN's step from the supercell's highest filled level to the valence-band top. None was repeated with the hybrid's own step, which is used here. That step is calculated in our DFT code, and is taken to be the same in VASP."}, "notes": ["Only the nearest neighbours are listed, so longer bonds may be left out.", "The remaining notes are on the crystal's structure and ground state.", "With spin–orbit coupling a gap in r²SCAN is usually too narrow, so it needn't be nearer the real one than the gap without."], "caution": "Some of these results are doubtful; see the notes after them.", "structure": {"cell": {"a": 8.073, "b": 3.593, "c": 10.081, "beta": 110.19}, "sites": [["Tl", "2e", 0.2228, 0.25, 0.2556], ["Al", "2e", 0.6257, 0.25, 0.1481], ["Ge", "2e", 0.1456, 0.25, 0.5592], ["S", "2e", 0.152, 0.25, 0.7917], ["S", "2e", 0.5937, 0.25, 0.9055], ["S", "2e", 0.6422, 0.25, 0.3962]], "relaxed_in": "r²SCAN", "starting_structure": "a calculated one from the Open Quantum Materials Database"}, "values": {"host_band_gap_eV": 1.11, "stable_charges": [1, 0], "further_charges_may_be_stable": true, "transition_levels": [{"charges": "+1/0", "above_valence_band_eV": null, "below_conduction_band_eV": null}]}, "ground_state": {"method": "r²SCAN", "program": "our DFT code", "energy_above_hull_meV_per_atom": 59, "magnetic_order": "none"}, "notes_on_the_results": {"notes": ["Charges from +1 to −1 were calculated, in a supercell of 48 atoms whose images lie 10.5 Å apart. There, at one mean-value k-point, away from Γ, VASP relaxed 13 defect structures with PBEsol, and then, with r²SCAN, the best at each charge that the defect held. A relaxation stops, often at its first step in the second functional, once it is predicted to gain under 4 meV more in the first or 8 meV in the second, and that gain is counted. One that runs out of steps may have up to 50 meV left. The size correction (after Kumagai and Oba) uses a static permittivity of 14 to 29 by axis. Of three sites it is on the one that is lowest at a charge of +1, by 0.09 and 0.43 eV in PBEsol. Its other charges were started only there, and on another site its levels may differ.", "VASP then ran HSE06 on three of the defect's structures and on the perfect cell, with the atoms held. Those are the states that were stable in r²SCAN or might become so, and the hybrid hasn't tested any other charge. The valence-band top is the perfect cell's highest level, moved by HSE06's own step from its k-point to the true top, and the gap of 1.1 eV is HSE06's by our DFT code. These values leave out spin–orbit coupling, which narrows the ground state's gap by 0.20 eV. The step from the perfect cell's highest filled level to the valence-band top is 0.23 eV, by two HSE06 runs in our DFT code on r²SCAN's structures: the perfect supercell at its one k-point, and the crystal's own cell on a k-mesh. Having only one k-point shifts that level, usually downwards through the exact exchange, and counting the step from it cancels that error.", "A carrier is widely spread in the hybrid. In so small a cell its exchange with itself and the size correction then make its level too deep, so that isn't settled.", "As the Fermi level rises through the gap, the defect's charge goes from +1 to 0. (+1/0) isn't settled, and came out 0.92 eV above the valence-band top and 0.19 eV below the conduction-band bottom. No negative state was found to be stable in the gap (though the crossing (0/−1) lies only 0.03 eV inside the conduction band).", "Counting from the valence-band top, the study from r²SCAN's energies, in the same gap, has (+1/0) at 0.98 eV.", "At a charge of +1, it has 2 Al at 1.91 to 1.96 Å and 1 Tl at 3.31 Å, where S had 3 Al at 2.37 to 2.45 Å and 2 Tl at 3.12 Å (of which 1 Tl is now 3.97 Å away and 1 Al is now 3.05 Å away), and lies 0.7 Å off the site. At a charge of 0, with one unpaired electron and 58% of the atoms' spin on three Tl, it has 2 Al at 1.90 to 1.97 Å and 1 Tl at 3.30 Å, where S had 3 Al at 2.37 to 2.45 Å and 2 Tl at 3.12 Å (of which 1 Tl is now 3.75 Å away and 1 Al is now 3.04 Å away), and lies 0.7 Å off the site.", "At a charge of 0 a carrier has a wide orbital, which in so small a cell gains up to 0.12 eV too much by exchange with itself, so it may be bound that much less.", "At a charge of −1 the extra electrons spread widely from each of the search's usual starting structures that settled in PBEsol, whose conduction band lies too low. So four distorted starting structures were relaxed again at a k-point where that band lies 0.20 eV higher. The lowest structure that kept those electrons localised gave no such state back at the usual k-point, with its atoms held. A DX centre isn't ruled out.", "The remaining notes are on the crystal's structure and ground state.", "Without spin–orbit coupling, a narrow gap in r²SCAN of a compound of Sb, Te, Hg or Tl can be too wide as well as too narrow."]}, "run_times": {"this_property": ["Our DFT code, r²SCAN single point, 2 runs (12 atoms): 10 s (40 k-points) and 19 s (144 k-points) on 4 vCPUs (Intel Xeon).", "Our DFT code, HSE06 single point with band energies (12 atoms, 70 k-points, bands at 5 k-points): 5.9 min on 16 vCPUs (Intel Xeon).", "Our DFT code, r²SCAN single point with band energies (12 atoms, 70 k-points, bands at 4 k-points): 11 s on 4 vCPUs (Intel Xeon).", "Our DFT code, r²SCAN DFPT Γ-point phonons, permittivity and Born charges with their ground state (12 atoms, 72 k-points, further k-points of its own for the field's response): 58 s on 16 vCPUs (AMD EPYC).", "Our DFT code, r²SCAN DFPT Γ-point phonons with their ground state (12 atoms, 336 k-points): 74 s on 16 vCPUs (Intel Xeon).", "pydefect, finite-size charge corrections, 15 runs: 2 s each on 4 vCPUs, summing to 30 s.", "Our DFT code, HSE06 single point of the perfect supercell for the step to the valence-band top (48 atoms, 1 k-point): 21 s on 16 vCPUs (Intel Xeon).", "Our DFT code, HSE06 single point with band edges for the step to the valence-band top (12 atoms, 84 k-points): 31 s on 16 vCPUs (Intel Xeon).", "Its runs, timed or not, include those on the perfect crystal, and the semilocal search for the defect's structures."]}}